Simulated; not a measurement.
{"formula": "HgAl4O7", "space_group": "C2/c", "property": "relaxed structure and formation energy", "method": {"name": "r²SCAN", "program": "dft", "known_error": "On oxides and halides in our tests, it missed measured formation enthalpies by 0.07 eV per atom and volumes by 1% on average. Its competing phases and elements may have used any of our builds. Put on one zero, their energies agreed within 0.13 meV per atom in nine of ten, but about one magnetic run in fifty ended in another state."}, "notes": ["A learned potential took the relaxation's first steps, and DFT finished it. No distortion of lower symmetry was looked for, except any that an order of spins or orbitals brings, so the crystal may be unstable against one.", "The values with spin–orbit coupling rest on a further run, with no atom moved. All the others leave it out.", "The hull is built from a list of measured and predicted phases of these elements, in the same method. Most of those were relaxed by a learned potential and then loosely by DFT, which in a few left the potential's cell as it was.", "A label such as Al1 counts that element's sites, in the structure's order.", "The formation energy is relative to solid Hg, fcc Al and O₂ molecules.", "Our list of phases has no other structure of this formula, so none was compared.", "The gap in r²SCAN is typically 20 to 30% too narrow, by our tests."], "structure": {"cell": {"a": 12.752, "b": 8.946, "c": 5.45, "beta": 106.13}, "sites": [["Hg", "4e", 0, 0.2082, 0.25], ["Al", "8f", 0.1228, 0.4387, 0.7404], ["Al", "8f", 0.1594, 0.0831, 0.8098], ["O", "4e", 0, 0.4772, 0.25], ["O", "8f", 0.116, 0.0607, 0.0851], ["O", "8f", 0.119, 0.2519, 0.6512], ["O", "8f", 0.1956, 0.4474, 0.0741]], "relaxed_in": "r²SCAN", "before_relaxation": {"source": "a guess, made by putting other elements into another crystal's structure, and relaxing or resizing it with learned potentials", "space_group": "C2/c", "cell": {"a": 12.733, "b": 8.936, "c": 5.464, "beta": 105.47}, "sites": [["Hg", "4e", 0, 0.21, 0.25], ["Al", "8f", 0.1234, 0.4385, 0.7435], ["Al", "8f", 0.1589, 0.0829, 0.8146], ["O", "4e", 0, 0.4757, 0.25], ["O", "8f", 0.1155, 0.0613, 0.0912], ["O", "8f", 0.1184, 0.2514, 0.6566], ["O", "8f", 0.1961, 0.4485, 0.0737]]}}, "values": {"formation_energy_eV_per_atom": -2.759, "energy_above_hull_meV_per_atom": 65, "cohesive_energy_eV_per_atom": 5.65, "band_gap_eV": 2.74, "gap_is_direct": true, "least_direct_gap_eV": 2.74, "density_g_per_cm3": 4.68, "volume_Å3_per_atom": 12.44, "magnetic_order": "none", "formation_energy_with_spin_orbit_eV_per_atom": -2.756, "band_gap_with_spin_orbit_eV": 2.73, "least_direct_gap_with_spin_orbit_eV": 2.74, "dimensions_of_bonding": 3, "is_polar": false, "nearest_neighbours_Å": {"Al–O": 1.74, "Hg–O": 2.32}, "neighbours": {"Hg": "5 O (2 at 2.32, 2 at 2.34 and 1 at 2.41 Å) [distorted HgO₅ trigonal bipyramid]", "Al1 and Al2": "4 O at 1.74 to 1.80 Å [AlO₄ tetrahedron, angles 100 to 118°]", "O1, O2 and O3": "2 Al at 1.74 to 1.76 Å (125 to 135° apart) and 1 Hg at 2.32 to 2.41 Å", "O4": "3 Al (1 at 1.79 and 2 at 1.80 Å)"}, "shortest_distances_of_other_pairs_Å": {"Al–Al": 2.94, "Hg–Al": 3.27}, "lowest_mixture_of_other_formulas": [{"formula": "Al2O3", "space_group": "R-3c", "share_of_atoms": 0.833, "formation_energy_eV_per_atom": -3.308, "structure_is_from": "the Materials Project"}, {"formula": "HgO", "space_group": "Pnma", "share_of_atoms": 0.167, "formation_energy_eV_per_atom": -0.403, "structure_is_from": "the Materials Project"}], "energy_above_that_mixture_meV_per_atom": 65}, "notes_on_the_results": {"notes": ["Through its 5 O, Hg shares corners with 10 Al. Through its 4 O, Al1 shares corners with 2 Hg and 6 Al (Al–O–Al 110 to 135°). Through its 4 O, Al2 shares corners with 3 Hg and 5 Al (Al–O–Al 122 to 135°).", "The relaxed crystal is itself among the listed phases, one built by analogy with a form of CdAl₄O₇.", "No moments survive from a start with parallel spins.", "The band gap is direct, at Γ. The valence bands are as high at the zone-boundary point k = (1, 0, 0), to within 0.01 eV. Here k is in the reciprocal axes of the conventional cell."]}, "run_times": {"relaxation_and_ground_state": ["The learned potential PET-MAD, first guess at the structure, which DFT may not use (24 atoms): 11 s on 4 vCPUs (Intel Xeon).", "r²SCAN single point, 2 runs (24 atoms): 14 s (30 k-points) and 29 s (36 k-points, spin-polarised) on 4 vCPUs (Intel Xeon).", "r²SCAN single point (24 atoms, 135 k-points): 11 s on 16 vCPUs (Intel Xeon).", "r²SCAN relaxation (24 atoms, 36 k-points, 7 steps): 12 s on 16 vCPUs (Intel Xeon).", "r²SCAN single point with band energies (24 atoms, 36 k-points, bands at 79 k-points): 6 s on 16 vCPUs (AMD EPYC).", "r²SCAN single point with band energies (24 atoms, 36 k-points, bands at 11 k-points): 19 s on 4 vCPUs (Intel Xeon).", "r²SCAN+SOC single point with band energies (24 atoms, 30 k-points, bands at 12 k-points): 16 s on 16 vCPUs (Intel Xeon).", "Together these used 17 vCPU-minutes."]}}